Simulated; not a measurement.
{"formula": "ZrTi7Ni5", "space_group": "Imm2", "property": "relaxed structure and formation energy", "method": {"name": "r²SCAN", "program": "dft", "known_error": "On alloys and other crystals with few anions or none in our tests, it missed measured formation enthalpies by 0.05 eV per atom and volumes by 1.5% on average. Its competing phases and elements may have used any of our builds. Put on one zero, their energies agreed within 0.13 meV per atom in nine of ten, but about one magnetic run in fifty ended in another state."}, "notes": ["A learned potential took the relaxation's first steps, and DFT finished it. No distortion of lower symmetry was looked for, except any that an order of spins or orbitals brings, so the crystal may be unstable against one.", "The hull is built from a list of measured and predicted phases of these elements, in the same method. Most of those were relaxed by a learned potential and then loosely by DFT, which in a few left the potential's cell as it was.", "In our tests the cohesive energies of 22 transition metals missed by 0.4 eV per atom on average, and a compound carries its elements' errors in proportion.", "The states at the Fermi level are averaged over about 0.1 eV.", "A label such as Ti1 counts that element's sites, in the structure's order.", "The formation energy is relative to ω-Zr (lower in r²SCAN than its usual form), ω-Ti (lower in r²SCAN than its usual form) and ferromagnetic fcc Ni.", "Our list of phases has no other structure of this formula, so none was compared."], "caution": "Some of these results are doubtful; see the notes after them.", "structure": {"cell": {"a": 4.948, "b": 8.71, "c": 8.83}, "sites": [["Zr", "2a", 0, 0, 0], ["Ti", "2a", 0, 0, 0.3387], ["Ti", "2a", 0, 0, 0.6409], ["Ti", "2b", 0, 0.5, 0.279], ["Ti", "4d", 0, 0.2995, 0.5289], ["Ti", "4d", 0, 0.3481, 0.9944], ["Ni", "2b", 0, 0.5, 0.733], ["Ni", "8e", 0.2486, 0.2543, 0.263]], "relaxed_in": "r²SCAN", "before_relaxation": {"source": "a calculated one from the Alexandria database", "space_group": "Imm2", "cell": {"a": 4.96, "b": 8.769, "c": 8.894}, "sites": [["Zr", "2a", 0, 0, 0], ["Ti", "2a", 0, 0, 0.3406], ["Ti", "2a", 0, 0, 0.6411], ["Ti", "2b", 0, 0.5, 0.2799], ["Ti", "4d", 0, 0.2988, 0.526], ["Ti", "4d", 0, 0.3483, 0.9971], ["Ni", "2b", 0, 0.5, 0.7344], ["Ni", "8e", 0.2492, 0.2539, 0.2631]]}}, "values": {"formation_energy_eV_per_atom": -0.262, "energy_above_hull_meV_per_atom": 64, "cohesive_energy_eV_per_atom": 5.01, "band_gap_eV": 0.0, "states_at_fermi_level_per_eV_per_atom": 1.14, "unenhanced_sommerfeld_coefficient_mJ_per_K2_per_mol_of_atoms": 2.7, "density_g_per_cm3": 6.28, "volume_Å3_per_atom": 14.64, "magnetic_order": "ferrimagnetic", "kind_of_order_is_decided_in_this_method": false, "net_moment_μB_per_formula_unit": 0.0, "dimensions_of_bonding": 3, "is_polar": true, "nearest_neighbours_Å": {"Ti–Ni": 2.46, "Ti–Ti": 2.65, "Zr–Ti": 2.99}, "neighbours": {"Zr": "10 Ti at 2.99 to 3.17 Å and 10 Ni (2 at 3.22, 4 at 3.24 and 4 at 3.44 Å)", "Ti1": "6 Ni (4 at 2.62 and 2 at 2.64 Å), 7 Ti (1 at 2.67, 2 at 3.10 and 4 at 3.12 Å) and 1 Zr at 2.99 Å", "Ti2": "9 Ti at 2.67 to 3.09 Å, 4 Ni at 2.70 Å and 1 Zr at 3.17 Å", "Ti3": "4 Ni at 2.47 Å, 6 Ti (2 at 2.76, 2 at 2.81 and 2 at 2.84 Å) and 2 Zr at 3.15 Å [icosahedron]", "Ti4": "5 Ni (2 at 2.46, 1 at 2.51 and 2 at 2.68 Å), 6 Ti (5 at 2.79 to 3.10 and 1 at 3.49 Å) and 2 Zr at 3.04 Å", "Ti5": "5 Ni (2 at 2.55, 1 at 2.66 and 2 at 2.79 Å), 8 Ti at 2.65 to 3.12 Å and 1 Zr at 3.03 Å", "Ni1": "6 Ti (2 at 2.51, 2 at 2.64 and 2 at 2.66 Å), 4 Ni at 2.55 Å and 2 Zr at 3.22 Å [distorted icosahedron]", "Ni2": "7 Ti at 2.46 to 2.79 Å, 3 Ni (1 at 2.46, 1 at 2.49 and 1 at 2.55 Å) and 2 Zr at 3.24 and 3.44 Å [distorted icosahedron]"}, "lowest_mixture_of_other_formulas": [{"formula": "Ti2Ni", "space_group": "Fd-3m", "share_of_atoms": 0.692, "formation_energy_eV_per_atom": -0.28, "structure_is_from": "the Materials Project"}, {"formula": "TiNi", "space_group": "Cmcm", "share_of_atoms": 0.154, "formation_energy_eV_per_atom": -0.4, "structure_is_from": "the Materials Project"}, {"formula": "ZrNi", "space_group": "Cmcm", "share_of_atoms": 0.154, "formation_energy_eV_per_atom": -0.456, "structure_is_from": "the Materials Project"}], "energy_above_that_mixture_meV_per_atom": 64}, "notes_on_the_results": {"notes": ["Another order lies about as low in the rougher runs, and the net moment is small, so the kind of order isn't decided.", "DFT often gives a metal weak moments that the real one lacks, so this one's may not be real."]}, "run_times": {"relaxation_and_ground_state": ["The learned potential PET-OMat, first guess at the structure, which DFT may not use (13 atoms): 13 s on 4 vCPUs (Intel Xeon).", "r²SCAN single point, 7 runs (13 atoms): from 19 s (160 k-points, light settings) to 65 s (45 k-points, spin-polarised) on 4 vCPUs, summing to 4.9 min.", "r²SCAN single point, 17 runs: from 26 s (13 atoms, 160 k-points, spin-polarised, light settings) to 2.3 min (26 atoms, 96 k-points, spin-polarised, light settings) on 16 vCPUs, summing to 18 min.", "r²SCAN relaxation (13 atoms, 256 k-points, spin-polarised, 6 steps): 63 s on 16 vCPUs (Intel Xeon).", "r²SCAN single point with band energies (13 atoms, 500 k-points, bands at 228 k-points, spin-polarised): 2.9 min on 16 vCPUs (Intel Xeon).", "Together these used 6.3 vCPU-hours."]}}